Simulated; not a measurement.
{"formula": "CuP10", "space_group": "P-1", "property": "surface energy and band edges", "of": {"face": "(0 1 1)", "termination": "P, with 3 P at 0.40 Å beneath it as cut"}, "method": {"name": "r²SCAN+rVV10 on a slab, with HSE06 for the band edges that are marked so", "program": "dft", "known_error": "In our tests on ten faces, ionisation energies were on average 0.4 eV off in HSE06 and 0.8 in r²SCAN, and up to 1.1 and 1.7 too low (MgO), and seven faces' affinities 0.3 and 0.4 eV off on average, and up to 0.9 and 1.2; the surface energy is untested."}, "notes": ["Layers, chains or molecules can stay where the learned potential left them, with forces under the limit, so the outer atoms' moves are unsure.", "The cut breaks no bond between nearest neighbours.", "The slab is bare and stoichiometric. A learned potential (PET-OMat) chose its cut and starting positions, from which r²SCAN+rVV10 relaxed it, with its middle held. A reconstruction may have been missed.", "The remaining notes are on the crystal's structure and ground state.", "The gap in r²SCAN+rVV10 is typically 20 to 30% too narrow, by our tests."], "values": {"surface_energy_J_per_m2": 0.16, "cleavage_energy_meV_per_A2": 20.4, "ionisation_energy_eV": 5.23, "electron_affinity_eV": 4.09, "ionisation_energy_hse06_eV": 5.49, "electron_affinity_hse06_eV": 3.82, "gap_at_face_eV": 1.14, "tensile_surface_stress_averaged_over_directions_N_per_m": 0.1, "outer_atoms_move_out_from_slab_middle_A": {"P": -0.01}}, "structure": {"cell": {"a": 7.114, "b": 11.495, "c": 11.83, "alpha": 68.08, "beta": 83.5, "gamma": 84.02}, "sites": [["Cu", "2i", 0.2294, 0.1176, 0.468], ["Cu", "2i", 0.2262, 0.823, 0.7524], ["P", "2i", 0.0542, 0.3203, 0.9201], ["P", "2i", 0.0547, 0.5482, 0.6916], ["P", "2i", 0.0619, 0.8305, 0.462], ["P", "2i", 0.0672, 0.1018, 0.2005], ["P", "2i", 0.1626, 0.8968, 0.2638], ["P", "2i", 0.1672, 0.6307, 0.5004], ["P", "2i", 0.1725, 0.1276, 0.0086], ["P", "2i", 0.1848, 0.355, 0.7338], ["P", "2i", 0.2258, 0.4393, 0.9776], ["P", "2i", 0.2491, 0.2044, 0.259], ["P", "2i", 0.2504, 0.9054, 0.5453], ["P", "2i", 0.239, 0.6117, 0.795], ["P", "2i", 0.4796, 0.4271, 0.2918], ["P", "2i", 0.4892, 0.6497, 0.0567], ["P", "2i", 0.4766, 0.9063, 0.2677], ["P", "2i", 0.4881, 0.1594, 0.5327], ["P", "2i", 0.4794, 0.6381, 0.5127], ["P", "2i", 0.4849, 0.1471, 0.0131], ["P", "2i", 0.4925, 0.8862, 0.7923], ["P", "2i", 0.5002, 0.6278, 0.2487]], "relaxed_in": "r²SCAN+rVV10", "starting_structure": "a calculated one from the Materials Project", "slab": {"atoms": 132, "thickness_A": 28.7, "surface_cell": {"a": 7.11, "b": 13.06, "gamma": 90.6}}}, "ground_state": {"method": "r²SCAN+rVV10", "program": "dft", "energy_above_hull_meV_per_atom": 0, "magnetic_order": "none"}, "run_times": {"this_property": ["The learned potential PET-OMat, first guess at the structure, which DFT may not use (44 atoms): 17 s on 4 vCPUs (AMD EPYC).", "The learned potential PET-OMat, screening and relaxations of candidate slabs, 4 runs: from 8 s (at most 128 atoms) to 12 min (at most 128 atoms, 12 faces) on 16 vCPUs (AMD EPYC), summing to 21 min.", "r²SCAN+rVV10 relaxation in a fixed cell, 6 runs (cell with vacuum): from 47 s (88 atoms, 4 k-points, 7 steps) to 2.2 min (176 atoms, 4 k-points, 6 steps) on 16 vCPUs (AMD EPYC), summing to 8.9 min.", "r²SCAN+rVV10 single point, 12 runs: from 12 s (44 atoms, 16 k-points) to 89 s (176 atoms, 4 k-points, cell with vacuum) on 16 vCPUs (AMD EPYC), summing to 6.9 min.", "r²SCAN+rVV10 single point with band energies, 5 runs: from 10 s (44 atoms, 12 k-points, bands at 1 k-point) to 4.4 min (176 atoms, 4 k-points, bands at 14 k-points, cell with vacuum) on 16 vCPUs (AMD EPYC), summing to 9.9 min.", "HSE06 single point with band energies (44 atoms, 8 k-points, bands at 5 k-points): 48 s on 32 vCPUs (AMD EPYC).", "HSE06 single point, 3 runs (cell with vacuum): from 97 s (88 atoms, 2 k-points) to 4.2 min (88 atoms, 4 k-points) on 16 vCPUs (AMD EPYC), summing to 8.0 min.", "Together these used 15 vCPU-hours.", "These runs were for 3 cuts of its faces together."]}}